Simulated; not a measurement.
{"formula": "Y2(CO3)2(C2O4)·2H2O", "space_group": "Cmcm", "property": "electric field gradients and quadrupole couplings", "method": {"name": "r²SCAN+rVV10", "program": "dft", "known_error": "In our tests on 74 crystals, 83 quadrupole couplings of various elements lay typically 10% from the measured ones, and within 25% four times in five, though small ones can be far off."}, "notes": ["The gradients are for atoms at rest. Vzz is the tensor's principal value of largest size. A coupling is the size of eQVzz/h, for the isotope's tabulated quadrupole moment Q (Stone, IAEA, INDC(NDS)-0833, 2021). A site's number counts its element's sites in the structure's order.", "Our tests had no ²H. Where water or a CH₃, NH₃ or NH₄ group turns, a measured coupling is an average, and can be far smaller.", "The remaining notes are on the crystal's structure and ground state.", "The gap in r²SCAN+rVV10 is typically 20 to 30% too narrow, by our tests."], "structure": {"cell": {"a": 14.932, "b": 7.771, "c": 9.49}, "sites": [["Y", "8e", 0.2076, 0, 0], ["H", "16h", 0.1001, 0.3954, 0.0042], ["C", "8f", 0, 0.099, 0.0069], ["C", "8g", 0.2241, 0.807, 0.25], ["O", "8e", 0.3638, 0, 0], ["O", "8g", 0.1784, 0.9485, 0.25], ["O", "16h", 0.075, 0.171, 0.0118], ["O", "16h", 0.2468, 0.2548, 0.6309]], "relaxed_in": "r²SCAN+rVV10", "starting_structure": "a measured one from the Crystallography Open Database"}, "values": {"sites": {"Y": {"Vzz_1e21_V_per_m2": 2.85, "asymmetry": 0.32}, "H": {"Vzz_1e21_V_per_m2": 3.55, "asymmetry": 0.14, "isotope": "2H", "quadrupole_coupling_size_MHz": 0.245, "highest_NQR_line_MHz": 0.192}, "C1": {"Vzz_1e21_V_per_m2": 3.72, "asymmetry": 0.28}, "C2": {"Vzz_1e21_V_per_m2": 2.88, "asymmetry": 0.06}, "O1": {"Vzz_1e21_V_per_m2": -13.9, "asymmetry": 0.75, "Vzz_axis": "along c", "isotope": "17O", "quadrupole_coupling_size_MHz": 8.6, "highest_NQR_line_MHz": 2.37}, "O2": {"Vzz_1e21_V_per_m2": 10.6, "asymmetry": 0.55, "Vzz_axis": "towards a neighbouring C", "isotope": "17O", "quadrupole_coupling_size_MHz": 6.56, "highest_NQR_line_MHz": 1.87}, "O3": {"Vzz_1e21_V_per_m2": -11.5, "asymmetry": 0.61, "Vzz_axis": "at 88° to its shortest bond (to C)", "isotope": "17O", "quadrupole_coupling_size_MHz": 7.09, "highest_NQR_line_MHz": 2.0}, "O4": {"Vzz_1e21_V_per_m2": 11.6, "asymmetry": 0.74, "Vzz_axis": "towards a neighbouring C", "isotope": "17O", "quadrupole_coupling_size_MHz": 7.19, "highest_NQR_line_MHz": 1.99}}}, "ground_state": {"method": "r²SCAN+rVV10", "program": "dft", "energy_above_hull_meV_per_atom": 4, "magnetic_order": "none"}, "notes_on_the_results": {"notes": ["By Löwdin's projections, O1's p orbital along the axis of Vzz holds 1.94 electrons, and the two across it 1.57 each on average; O3's p orbital along the axis of Vzz holds 1.79 electrons, and the two across it 1.51 each on average; O4's p orbital along the axis of Vzz holds 1.43 electrons, and the two across it 1.72 each on average. These counts move charge from anions to cations, so they compare only between sites with like neighbours, and to about 0.03 electron. In our tests such counts followed large changes of a gradient, but not always those of about 10%.", "The remaining notes are on the crystal's structure and ground state.", "The crystal's relaxation began in space group C222_1 with 44 atoms in the primitive cell, and ended within 0.03 Å of the higher symmetry of space group Cmcm."]}, "run_times": {"this_property": ["r²SCAN+rVV10 single point with electric field gradients (44 atoms, 72 k-points): 23 s on 16 vCPUs (AMD EPYC).", "r²SCAN+rVV10 single point (44 atoms, 72 k-points): 36 s on 16 vCPUs (AMD EPYC).", "Together these used 16 vCPU-minutes."]}}